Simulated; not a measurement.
{"material": "amorphous Ge₄₅Se₅₅", "family": "selector and phase-change alloys", "design": {"base": "Ge", "second": "Se", "second_percent": 55, "third": null, "third_percent": 0, "fourth": null, "fourth_percent": 0}, "nominal_atomic_percent": {"Ge": 45.0, "Se": 55.0}, "method": "One cell of this glass, which learned potentials quenched from the melt and DFT then relaxed. One cell's values scatter about the glass's. The melts were cooled under a load, which was chosen to bring six trial glasses near their measured densities. So fast a quench leaves more disorder than a real glass has, and the composition may really crystallise or unmix. VASP then calculated the cells in r²SCAN+rVV10 at one k-point, without spin. A cell counts as relaxed if no force is over 0.15 eV/Å. A learned potential proposes how the ions follow a strain or a field, and directions in which it slides are pinned. That can leave one cell's modulus a fifth too high. The moduli are Voigt's averages, an upper bound. Neighbours are counted within 0.4 Å of the sum of their covalent radii but not across four-membered rings, and their means are over the atoms. The mean bond length averages each kind of bond's median. The formation energy is from the elements' crystals and molecules, whose runs had their own cutoff and k-meshes, with no correction. The electrons' responses are plain r²SCAN's. The spectrum is of independent electrons on a finer mesh, with the empty bands raised by HSE06's shift. Tauc's line is fitted where α is 100,000 to 400,000 per cm. The index is at 1550 nm, from that spectrum alone. The index leaves out the defects' absorption, below the Tauc gap or under 0.25 eV in r²SCAN. A nearly gapless cell's index can be a fifth from the others'.", "check_against_measurements": {"summary": "Against measurements on chalcogenide films and glasses, this method's mean error, and its root-mean-square error in a change, were: density 3% low and 4% (32 cases, and 1 with no value); Young's modulus 14% low and 20% (32 cases); index 7% high and 11% (18 cases); dielectric constant κ 4% high and 24% (8 cases, and 2 with no value); Tauc gap 22% low and 29% (27 cases). Over amorphous materials of all sorts, they were 1% high and 2% for 50 bond lengths, and 1% high and 13% for 53 coordination numbers. Between like materials the Tauc gap did no better than predicting no change. There were too few cases to judge dielectric constant κ. No formation energy or thermal conductivity was compared.", "properties": {"density": {"bar": "met", "least_change_taken_as_resolved": "10%"}, "Young's modulus": {"bar": "missed, with an error in a change of 20%, against a bar of 13% and 44% for predicting no change", "least_change_taken_as_resolved": "22%"}, "refractive index": {"bar": "missed, with an error in a change of 11%, against a bar of 3.5% and 22% for predicting no change", "least_change_taken_as_resolved": "13%"}, "mean bond length": {"bar": "missed, with an error in a change of 2.7% among films, against a bar of 2% and 22% for predicting no change", "least_change_taken_as_resolved": "4%"}, "mean coordination number": {"bar": "missed, with an error in a change of 13% (15% among films), against a bar of 10% and 69% for predicting no change", "least_change_taken_as_resolved": "17%"}}, "failed": {"Tauc gap, between like materials": "an error in a change of 29%, against a bar of 9% and 24% for predicting no change"}}, "atoms_in_the_cell": {"Ge": 45, "Se": 55}, "density_g_per_cm3": 4.66, "youngs_modulus_gpa": 27.874, "mean_coordination": 2.92, "mean_bond_length_angstrom": 2.477, "formation_energy_ev_per_atom": -0.153, "static_dielectric_constant": 22.332, "refractive_index": 3.182, "tauc_gap_ev": 1.218, "bulk_modulus_gpa": 21.892, "shear_modulus_gpa": 10.822, "electronic_dielectric_constant": 12.329, "hse06_gap_between_levels_at_gamma_ev": 0.746, "failures": [], "structure_from_the_learned_potential": {"cubic_cell_side_angstrom": 13.895, "positions_angstrom": {"Ge": [[11.143, 5.011, 9.644], [0.862, 5.859, 2.341], [1.064, 12.126, 1.599], [10.59, 8.235, 5.809], [4.487, 7.278, 6.509], [2.038, 8.694, 4.327], [7.88, 4.364, 8.08], [0.155, 2.873, 13.854], [6.463, 7.887, 4.083], [7.202, 0.435, 8.488], [13.19, 7.434, 12.136], [0.659, 5.688, 5.573], [12.876, 12.522, 13.697], [0.785, 4.62, 9.958], [2.296, 1.923, 3.281], [7.866, 2.06, 1.754], [13.782, 11.727, 3.743], [0.944, 13.468, 6.573], [9.993, 0.292, 13.336], [6.05, 10.486, 9.381], [0.649, 2.856, 6.649], [13.438, 2.177, 3.521], [7.93, 6.534, 11.113], [9.48, 0.128, 9.743], [10.121, 4.831, 3.252], [10.374, 12.572, 3.195], [13.373, 2.744, 11.358], [2.954, 13.541, 2.365], [3.859, 7.503, 10.095], [6.732, 8.756, 11.223], [10.418, 10.816, 8.501], [12.6, 9.505, 8.777], [8.839, 8.691, 4.103], [11.566, 4.258, 6.26], [5.541, 4.405, 2.032], [8.403, 3.351, 12.512], [5.141, 0.047, 9.915], [5.918, 0.48, 4.434], [3.161, 0.958, 13.02], [8.385, 11.477, 6.255], [1.182, 8.696, 0.393], [2.636, 11.623, 10.506], [13.23, 10.794, 11.784], [7.834, 8.011, 0.622], [1.729, 1.371, 9.747]], "Se": [[8.729, 6.092, 13.344], [5.404, 6.497, 8.556], [8.118, 0.677, 11.913], [2.109, 7.404, 6.755], [12.763, 8.511, 0.51], [13.034, 13.816, 4.774], [0.919, 10.518, 5.53], [4.403, 1.928, 11.211], [4.676, 2.572, 3.526], [13.556, 1.092, 8.165], [2.318, 4.895, 3.894], [5.269, 11.989, 11.309], [13.647, 7.415, 3.766], [1.375, 13.637, 12.086], [11.596, 9.13, 11.125], [2.535, 2.982, 0.289], [7.713, 3.793, 3.39], [2.503, 1.415, 5.769], [13.094, 6.018, 8.757], [10.085, 2.174, 0.925], [7.916, 9.809, 13.014], [9.063, 11.635, 10.27], [13.693, 11.643, 9.577], [10.896, 2.714, 4.422], [4.778, 7.867, 12.251], [6.969, 4.379, 10.558], [9.658, 5.85, 5.592], [8.702, 9.33, 7.362], [5.699, 5.826, 5.054], [7.41, 13.81, 2.45], [3.633, 9.593, 8.938], [2.435, 10.097, 1.761], [9.72, 8.111, 2.012], [5.128, 9.339, 5.472], [2.291, 6.047, 11.114], [11.762, 10.55, 3.362], [11.856, 0.228, 11.928], [5.751, 7.925, 1.791], [13.019, 4.555, 1.413], [13.266, 1.03, 1.322], [6.336, 2.839, 0.1], [4.262, 12.548, 4.047], [11.47, 4.294, 11.838], [6.608, 2.381, 7.281], [10.304, 12.125, 0.614], [10.247, 3.229, 8.308], [3.143, 13.353, 8.616], [2.281, 6.61, 0.623], [6.421, 12.59, 6.913], [2.282, 3.743, 8.285], [10.36, 12.6, 6.819], [9.689, 6.866, 9.503], [8.19, 11.053, 3.894], [4.519, 13.609, 0.546], [1.306, 9.296, 11.955]]}}, "structure_relaxed_by_dft": {"cubic_cell_side_angstrom": 13.946, "positions_angstrom": {"Ge": [[11.109, 5.095, 9.728], [0.807, 5.881, 2.42], [1.159, 12.183, 1.392], [10.821, 8.411, 5.788], [4.513, 7.39, 6.564], [2.106, 8.665, 4.133], [7.908, 4.358, 8.078], [13.938, 2.748, 0.099], [6.601, 7.902, 4.158], [7.174, 0.398, 8.522], [13.233, 7.446, 12.13], [0.742, 5.715, 5.847], [12.866, 12.706, 13.824], [0.676, 4.501, 9.549], [2.374, 1.807, 3.323], [7.884, 2.223, 1.766], [13.906, 11.792, 3.579], [0.743, 13.211, 6.727], [9.94, 0.415, 13.41], [6.135, 10.463, 9.464], [0.589, 2.486, 6.417], [13.43, 2.037, 3.814], [7.926, 6.578, 11.178], [9.425, 0.165, 9.812], [10.305, 4.841, 3.345], [10.427, 12.658, 3.212], [13.156, 2.572, 11.549], [3.052, 13.561, 2.254], [3.747, 7.495, 10.145], [6.634, 8.725, 11.358], [10.514, 10.96, 8.569], [12.695, 9.6, 8.815], [8.961, 8.745, 4.126], [11.86, 4.253, 6.457], [5.587, 4.526, 2.451], [8.376, 3.416, 12.573], [5.139, 0.011, 9.938], [5.979, 0.352, 4.334], [3.162, 1.113, 12.972], [8.395, 11.539, 6.291], [1.209, 8.685, 0.37], [2.719, 11.544, 10.632], [13.28, 10.823, 11.936], [7.909, 7.986, 0.662], [1.831, 1.338, 9.73]], "Se": [[8.858, 6.145, 13.369], [5.386, 6.602, 8.616], [8.033, 0.704, 12.026], [2.14, 7.627, 6.708], [12.818, 8.638, 0.43], [12.98, 13.71, 4.857], [1.07, 10.603, 5.321], [4.538, 1.976, 11.201], [4.689, 2.507, 3.782], [13.632, 1.098, 8.277], [2.203, 4.826, 4.007], [5.378, 12.029, 11.35], [13.735, 7.608, 3.671], [1.316, 0.032, 11.94], [11.644, 9.19, 11.132], [2.409, 3.0, 0.314], [7.855, 3.776, 3.578], [2.433, 0.953, 5.776], [12.952, 6.173, 8.689], [10.099, 2.366, 0.871], [7.821, 9.812, 13.132], [9.177, 11.707, 10.405], [13.85, 11.665, 9.687], [11.051, 2.688, 4.569], [4.685, 7.718, 12.314], [6.994, 4.427, 10.578], [10.052, 5.93, 5.692], [8.858, 9.415, 7.383], [5.807, 5.88, 5.204], [7.476, 0.018, 2.315], [3.631, 9.678, 9.039], [2.522, 10.12, 1.65], [9.828, 8.113, 2.042], [5.283, 9.397, 5.499], [2.155, 5.899, 10.867], [11.839, 10.63, 3.292], [11.808, 0.339, 11.942], [5.857, 7.836, 1.872], [13.018, 4.569, 1.445], [13.212, 0.898, 1.516], [6.308, 3.145, 0.236], [4.433, 12.446, 3.807], [11.433, 4.392, 11.941], [6.678, 2.362, 7.29], [10.293, 12.277, 0.598], [10.302, 3.266, 8.403], [3.116, 13.254, 8.704], [2.268, 6.581, 0.682], [6.37, 12.541, 7.001], [2.054, 4.125, 7.514], [10.289, 12.794, 6.914], [9.635, 6.941, 9.552], [8.249, 11.113, 3.905], [4.512, 13.699, 0.36], [1.302, 9.204, 11.956]]}}, "run_times": ["melt and quench on a learned NEP in LAMMPS, and an anneal on PET-MAD-S 1.6, 6 runs (100 atoms): 1,079 to 1,331 s each on 4 vCPUs (AMD EPYC).", "r²SCAN+rVV10 relaxation in VASP, 6 runs (100 atoms): 503 to 669 s each on 16 vCPUs (AMD EPYC, Intel Xeon).", "r²SCAN response to a field in VASP, 4 runs (100 atoms): 1,358 to 2,165 s each on 16 vCPUs (AMD EPYC, Intel Xeon).", "r²SCAN+rVV10 force constants in VASP, 4 runs (100 atoms): 426 to 824 s each on 16 vCPUs (AMD EPYC, Intel Xeon).", "r²SCAN+rVV10 elastic constants in VASP, 6 runs (100 atoms): 595 to 1,109 s each on 16 vCPUs (AMD EPYC).", "HSE06 levels in VASP, 4 runs (100 atoms): 145 to 193 s each on 16 vCPUs (AMD EPYC).", "r²SCAN optical spectrum in VASP, 4 runs (100 atoms): 332 to 570 s each on 16 vCPUs (AMD EPYC)."]}